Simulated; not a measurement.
{"formula": "LaVON", "space_group": "P4/nmm", "property": "orbital make-up of the electronic states", "method": {"name": "r²SCAN, with Löwdin's projections of the states", "program": "our DFT code", "known_error": "In our tests on 61 crystals, our DFT code and VASP agreed within 0.05 eV on a centre and 1 point on a share nine times in ten, but another choice of orbitals often changes a share by 10 to 60% of itself, and typically moves a centre by 0.1 eV, or by 0.3 for an early metal's d and 0.7 for a metal's p."}, "notes": ["Our DFT code projects the states on free atoms' orbitals, made orthogonal by Löwdin's method, and our own script averages over energy, so counts and shares are approximate.", "A shell's centre is the mean energy of the middle 80% of its filled states, over all its element's atoms, and its marks are the means around their 10% and 90% points. Its count includes its share of the bonds, so a formally empty shell has one too.", "What a shell has below the lowest energy that is counted, as in the 2s bands of N, O and F, is left out, so its count can be short.", "Energies are from the Fermi level, and states are counted down to −12 eV. A shell may have gaps between its marks, so its centre is a mean and needn't be a level. Weight in a distant band can pull a mark far out, and the centre too.", "Densities of states are of both spins, and are converged to about 5%, except beside narrow peaks and in dips. Those at the Fermi level are averaged over about 0.1 eV, so beside a steep edge they take in its tail.", "The rest of the states lies in shells that aren't named, such as most elements' outer s, or in no orbital, as between the atoms. Most metals' empty p shells aren't projected on, so their neighbours' counts and shares take in part of that weight.", "The d shell of La is wide enough to take in part of the neighbours' states, so its weight in the filled states and at the Fermi level can be too high.", "The f shell of La is empty in the free atom, so its count is mixed in from other states, and its weight in the filled states and at the Fermi level depends much on the projection."], "caution": "The crystal's structure or ground state is in some doubt; see the notes after the results.", "structure": {"origin_choice": 2, "cell": {"a": 3.916, "c": 8.622}, "sites": [["La", "2c", 0.25, 0.25, 0.3501], ["V", "2a", 0.75, 0.25, 0], ["O", "2b", 0.75, 0.25, 0.5], ["N", "2c", 0.25, 0.25, 1.0449]], "relaxed_in": "r²SCAN", "starting_structure": "a calculated one from the Open Quantum Materials Database"}, "values": {"filled_shells": {"La 5d": {"electrons_per_atom": 1.4, "centre_eV": -4.77, "lower_mark_eV": -6.0, "upper_mark_eV": -1.0}, "La 4f": {"electrons_per_atom": 0.2, "centre_eV": -4.05, "lower_mark_eV": -5.8, "upper_mark_eV": -0.7}, "V 3d": {"electrons_per_atom": 3.6, "centre_eV": -2.6, "lower_mark_eV": -6.0, "upper_mark_eV": -0.3}, "O 2p": {"electrons_per_atom": 4.6, "centre_eV": -5.08, "lower_mark_eV": -5.9, "upper_mark_eV": -4.0}, "N 2p": {"electrons_per_atom": 4.1, "centre_eV": -5.33, "lower_mark_eV": -6.7, "upper_mark_eV": -4.2}}, "states_at_the_fermi_level_per_eV_per_atom": 0.39, "mean_states_per_eV_per_atom_in_ranges_from_the_fermi_level": {"−1.5 to 0 eV": 0.38, "−0.3 to 0 eV": 0.31, "0 to 0.3 eV": 0.45, "0 to 1.5 eV": 0.85}, "shares_at_the_fermi_level_percent": {"V 3d": 80, "La 5d": 5, "N 2p": 4, "La 4f": 3, "O 2p": 1, "the rest": 7}, "states_at_the_fermi_level_per_eV_per_atom_of_its_element": {"La 5d": 0.082, "La 4f": 0.04, "V 3d": 1.24, "O 2p": 0.009, "N 2p": 0.063}}, "ground_state": {"method": "r²SCAN", "program": "our DFT code", "energy_above_hull_meV_per_atom": 214, "magnetic_order": "none"}, "notes_on_the_results": {"notes": ["Within 1.5 eV of the Fermi level the density of states, per eV and atom and averaged over about 0.1 eV, is highest (1.27) at the upper end of that range. Within 1.5 eV of the Fermi level it is lowest (0.27) at −0.25 eV.", "The remaining notes are on the crystal's structure and ground state.", "The crystal's relaxation moved far from the starting structure."]}, "run_times": {"this_property": ["Our DFT code, r²SCAN single point with density of states (8 atoms, 324 k-points, 2,312-point k-mesh for the density of states): 10 s on 16 vCPUs (Intel Xeon)."]}}